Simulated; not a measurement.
{"formula": "Sr3Al2N4", "space_group": "C2/c", "property": "effective masses", "method": {"name": "r²SCAN without spin–orbit coupling or phonons, as the bare bands' conductivity masses, averaged over each edge's carriers at 300 K", "program": "The DFT code and BoltzTraP2 26.3.1", "known_error": "In our tests against HSE06 with spin–orbit coupling, r²SCAN's mean masses were 8% off for the electrons of 12 semiconductors and 13% off for the holes of nine, which were mostly too light."}, "notes": ["A carrier's mass is the harmonic mean over directions.", "The distance to the next band is the least at one k-point, among the states within 0.1 eV of the edge.", "Coordinates of k are in the reciprocal axes of the conventional cell.", "The remaining notes are on the crystal's structure and ground state.", "The gap in r²SCAN is typically 20 to 30% too narrow, by our tests."], "structure": {"cell": {"a": 11.154, "b": 8.613, "c": 5.718, "beta": 93.56}, "sites": [["Sr", "4e", 0, 0.1022, 0.25], ["Sr", "8f", 0.1207, 0.3614, 0.5597], ["Al", "8f", 0.2082, 0.1183, 0.9239], ["N", "8f", 0.1281, 0.3102, 0.0178], ["N", "8f", 0.1726, 0.0631, 0.6033]], "relaxed_in": "r²SCAN", "starting_structure": "a calculated one from the Alexandria database"}, "values": {"electron_mass_mₑ": 1.2, "electron_masses_by_direction_mₑ": {"at 8° from c": 0.98, "along b": 1.3, "at 8° from the normal to the bc plane": 1.4}, "electron_density_of_states_mass_mₑ": 1.7, "effective_density_of_conduction_states_at_300_K_per_cm3": 5.6e+19, "conduction_bottom_at": "near k = (0, 0.17, 0)", "distance_to_the_next_conduction_band_eV": 0.06, "hole_mass_mₑ": 1.6, "hole_masses_by_direction_mₑ": {"at 4° from the normal to the ab plane": 0.8, "along b": 2.1, "at 4° from a": 7.2}, "hole_density_of_states_mass_mₑ": 3.0, "effective_density_of_valence_states_at_300_K_per_cm3": 1.3e+20, "valence_top_at": "near k = (0.38, 0, −0.04)", "distance_to_the_next_valence_band_eV": 0.04}, "ground_state": {"method": "r²SCAN", "program": "dft", "energy_above_hull_meV_per_atom": 49, "magnetic_order": "none"}, "notes_on_the_results": {"notes": ["The remaining notes are on the crystal's structure and ground state.", "The crystal lies 49 meV per atom above another structure of this formula, one from the Materials Project in space group Pnna."]}, "run_times": {"this_property": ["r²SCAN single point with band energies, 5 runs (18 atoms, 32 k-points): from 8 s (bands at 60 k-points) to 16 s (bands at 320 k-points) on 16 vCPUs (AMD EPYC), summing to 66 s.", "r²SCAN single point with band energies, 2 runs (18 atoms, 32 k-points): 10 s (bands at 2 k-points) and 15 s (bands at 35 k-points) on 4 vCPUs (AMD EPYC).", "BoltzTraP2, band interpolation and Boltzmann transport (18 atoms, 7 bands, 592 irreducible k-points): 20 s on 4 vCPUs (AMD EPYC).", "Together these used 21 vCPU-minutes."]}}